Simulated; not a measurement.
{"material": "amorphous SiO₂/largely crystalline HfO₂ with an oxide layer of 75% Ti and 25% Y", "family": "dipole layers between amorphous silica and largely crystalline hafnia", "design": {"dopant": "Ti", "codopant": "Y", "share": 25}, "added_cations_1e14_per_cm2": {"Ti": 5.44, "Y": 1.81}, "method": "Learned potentials made this structure. NEP89 quenched the two films, and PET-MAD relaxed them, and then, with every mass set to 25 u, melted the middle of the stack at 5000 K, held it at 3200 K for 4.5 ps, cooled it to 1400 K in 9 ps and then to 100 K, and relaxed it. r²SCAN at 500 eV (PAW, Γ point, dipole correction) then relaxed it for up to 12 steps, towards 0.12 eV/Å. Atoms tagged 0 stayed where the potentials put them, and those tagged 2 moved as one body. The undoped stacks' and crystalline oxides' values were calculated beforehand in the DFT code, with the same PAW files. A threshold shift is the vacuum step of a blank, which is the same stack with a layer of HfO₂, less this stack's.", "check_against_measurements": "This method missed its check: for six elements, differences between mean shifts were 0.32 V off, where 0.25 was allowed and predicting no change gives 0.44. That supports a large change's direction, and not its size. The other quantities are unchecked. Measured with Ti alone, in other stacks: about +0.25 V for 1 nm of its oxide (Maeng et al., Applied Physics Letters 96, 082905, 2010). Measured with Y alone, in other stacks: −0.14 V for 0.1 nm of its oxide, and −0.22 V for 0.7 nm (Zheng et al., IEEE Transactions on Electron Devices, 2022).", "limits": "There is no silicon channel, gate metal or fixed charge, and the layer was put at the interface by hand. The potentials have no explicit long-range electrostatics. PET-MAD's energies favour large dipoles more than r²SCAN's do, so it probably exaggerates differences between layers. The slab's free faces can set its gap. The melt's height is fixed by an assumed volume for each oxide, which the added thickness mostly repeats.", "note": "This is one small glass. Its step scatters from glass to glass by 0.6 to 1.2 V, depending on the layer, so only the mean of many is a prediction. A state's shares are as the DFT code divides it among the atoms, and another division would give other shares.", "zero_of_the_shifts": "The blank only adds HfO₂ to HfO₂, which should shift nothing, yet its vacuum step lies 0.26 ± 0.05 V from that of the stack with no layer, for an unknown cause. So the zero of these shifts is unsure by about that much, and those from the blank were mostly more negative than the measured ones. This layer's mean shift is negative from the blank and positive from the stack with no layer, so the calculation doesn't show which way it moves a threshold.", "threshold_shift_of_all_cells_V": {"mean": -0.105, "standard_error": 0.063, "cells": 127, "mean_from_the_stack_with_no_layer": 0.158}, "r2SCAN": {"vacuum_step_hafnia_less_silica_eV": -2.288, "slab_gap_eV": 3.427, "highest_filled_state_shares": {"Si": 0.03, "O": 0.95, "Hf": 0.0, "Ti": 0.0, "Y": 0.02}, "lowest_empty_state_shares": {"Si": 0.0, "O": 0.19, "Hf": 0.02, "Ti": 0.79, "Y": 0.0}, "threshold_shift_V": -0.113, "largest_force_left_eV_per_angstrom": 0.08, "dopants": {"Ti": {"effective_coordination_number": 4.15, "oxygen_bond_angstrom": 1.84, "share_of_its_oxygens_on_Si": 0.33, "share_of_its_oxygens_on_Hf": 0.38}, "Y": {"effective_coordination_number": 4.07, "oxygen_bond_angstrom": 2.221, "share_of_its_oxygens_on_Si": 0.5, "share_of_its_oxygens_on_Hf": 0.3}}, "Si_O_Si_bridges": 43, "oxygens_on_one_Si": 10, "O_O_bonds": 0}, "structure_from_the_learned_potentials": {"cell_angstrom": [10.5, 10.5, 29.0], "elements": "Si O O O O O Si Si Si O O Si O O O O Si O Si O O Si Si O O O Si O O Si O O Si Si O Si O Si O O Si Si Si O O O O O Si O O O O O O O O O Si O O O Si O Si O Si O O O Si O Hf Hf Hf O O O O O O O O O O O O Hf Hf Hf O O Hf Hf Hf O Hf Hf O Hf Hf O O O O O Hf O O O Hf Hf O Hf O O O Hf O Hf O O O O O O O O Hf O O O O O O Hf Hf Hf O Hf O O O O O Ti O O Ti O O Ti O O Ti O O Y O O O O Ti Y Ti O O", "tags": "11100010111010010101100000010100011110001100100101010010101101101001010122221122211221111112112221212121112211112111221221111222221221212221112211111111111111111111111", "positions_angstrom": [[0.84, 7.288, 12.294], [8.99, 5.19, 9.909], [4.943, 10.438, 10.415], [1.648, 9.165, 5.662], [3.771, 7.743, 5.284], [7.476, 1.032, 5.925], [10.415, 2.374, 12.955], [8.667, 5.42, 8.339], [7.813, 5.376, 11.011], [3.453, 3.936, 15.462], [7.385, 6.955, 10.916], [5.131, 8.196, 6.071], [0.995, 2.575, 14.169], [7.151, 5.95, 8.219], [3.136, 3.356, 7.228], [2.891, 4.64, 11.792], [9.757, 3.975, 6.316], [10.322, 6.985, 13.489], [4.71, 3.02, 7.2], [6.62, 4.366, 10.478], [1.704, 4.244, 9.475], [0.182, 9.459, 6.278], [2.316, 7.725, 5.981], [6.136, 0.165, 7.948], [9.752, 8.157, 5.941], [8.655, 4.036, 7.505], [6.038, 0.501, 6.388], [1.46, 9.614, 14.432], [9.465, 2.635, 5.511], [1.461, 4.511, 11.083], [4.958, 1.707, 6.262], [1.26, 6.576, 5.562], [10.224, 6.617, 6.126], [5.005, 9.974, 11.978], [5.045, 2.727, 11.504], [5.938, 2.903, 10.163], [7.846, 2.159, 17.932], [5.891, 5.716, 7.23], [1.317, 1.88, 8.529], [0.708, 3.971, 7.033], [6.31, 0.17, 9.524], [5.17, 2.094, 12.992], [0.189, 0.71, 8.688], [9.818, 6.382, 7.698], [8.659, 9.262, 11.91], [0.458, 9.828, 7.854], [9.933, 0.17, 5.563], [6.93, 1.606, 10.042], [9.016, 1.282, 6.279], [0.46, 3.359, 11.726], [6.062, 6.858, 6.056], [10.263, 0.256, 10.158], [9.345, 1.273, 7.899], [4.539, 5.926, 8.121], [3.704, 7.424, 9.993], [2.402, 7.455, 7.591], [0.625, 8.762, 11.647], [9.585, 5.311, 5.388], [10.094, 10.024, 11.593], [3.675, 1.905, 13.569], [4.741, 8.423, 7.642], [3.558, 9.642, 12.601], [2.742, 8.895, 13.8], [5.104, 2.772, 8.744], [7.377, 8.541, 11.206], [5.697, 9.625, 5.565], [1.774, 3.389, 8.098], [0.845, 6.055, 11.254], [5.662, 4.224, 6.63], [4.398, 5.114, 18.092], [3.788, 7.325, 8.398], [7.246, 9.391, 9.838], [4.432, 4.472, 23.276], [7.932, 9.724, 23.294], [6.182, 1.807, 22.179], [7.932, 0.692, 21.901], [4.491, 2.112, 18.122], [9.709, 9.848, 19.721], [6.183, 8.43, 23.663], [4.433, 3.219, 21.691], [7.935, 8.474, 21.708], [8.174, 4.854, 18.032], [6.132, 9.87, 19.849], [6.18, 5.619, 23.708], [6.178, 0.373, 23.715], [9.518, 9.081, 15.882], [6.249, 2.056, 20.045], [2.634, 6.106, 18.445], [4.394, 8.708, 19.558], [6.359, 5.813, 17.95], [8.23, 7.44, 17.87], [4.432, 0.691, 21.894], [9.798, 6.041, 18.451], [0.983, 3.493, 19.621], [4.431, 9.726, 23.291], [0.931, 0.693, 21.894], [0.932, 4.473, 23.281], [7.985, 3.477, 19.585], [4.434, 8.471, 21.707], [6.194, 0.83, 18.439], [7.93, 4.472, 23.279], [9.636, 7.319, 20.051], [2.682, 0.376, 23.712], [6.031, 7.394, 16.676], [8.201, 5.18, 12.552], [6.023, 2.959, 14.096], [2.683, 7.062, 22.188], [9.678, 3.18, 23.654], [9.748, 4.613, 19.923], [0.916, 2.056, 18.244], [4.45, 3.553, 19.57], [0.916, 8.773, 19.539], [9.685, 8.432, 23.664], [7.903, 8.678, 19.552], [6.251, 4.559, 19.672], [4.548, 10.1, 17.844], [7.932, 5.947, 21.896], [9.681, 1.81, 22.183], [6.154, 7.335, 19.738], [9.683, 7.063, 22.189], [2.684, 5.62, 23.709], [2.707, 7.34, 20.081], [9.574, 2.065, 20.006], [2.699, 4.638, 19.889], [2.648, 9.896, 19.609], [2.683, 3.18, 23.646], [0.927, 3.22, 21.697], [9.683, 0.375, 23.716], [2.682, 1.809, 22.177], [7.931, 3.22, 21.694], [2.732, 2.118, 20.014], [9.682, 5.62, 23.709], [0.933, 5.945, 21.895], [0.919, 7.369, 18.122], [0.932, 8.47, 21.707], [9.619, 0.887, 18.298], [0.932, 9.727, 23.29], [6.182, 7.062, 22.187], [6.18, 3.178, 23.648], [2.687, 0.959, 18.223], [0.977, 4.887, 18.038], [7.875, 10.103, 18.04], [4.433, 5.945, 21.89], [2.682, 8.432, 23.661], [10.409, 0.751, 12.598], [8.848, 6.09, 14.042], [9.195, 4.969, 15.35], [5.099, 5.72, 13.686], [5.134, 4.466, 14.885], [3.818, 7.738, 17.838], [5.966, 8.65, 12.06], [2.605, 2.414, 14.924], [6.361, 9.712, 15.913], [0.838, 10.082, 17.708], [7.742, 8.483, 16.165], [8.977, 2.673, 13.57], [5.783, 0.604, 12.84], [4.075, 6.366, 11.847], [2.473, 1.103, 16.196], [7.796, 7.423, 14.725], [6.37, 4.623, 16.218], [3.782, 8.524, 14.982], [0.357, 10.243, 15.85], [8.243, 3.053, 15.492], [4.832, 8.742, 16.424], [2.353, 7.455, 13.011], [9.769, 1.198, 16.2]]}, "structure_after_r2SCAN": {"cell_angstrom": [10.5, 10.5, 29.0], "elements": "Si O O O O O Si Si Si O O Si O O O O Si O Si O O Si Si O O O Si O O Si O O Si Si O Si O Si O O Si Si Si O O O O O Si O O O O O O O O O Si O O O Si O Si O Si O O O Si O Hf Hf Hf O O O O O O O O O O O O Hf Hf Hf O O Hf Hf Hf O Hf Hf O Hf Hf O O O O O Hf O O O Hf Hf O Hf O O O Hf O Hf O O O O O O O O Hf O O O O O O Hf Hf Hf O Hf O O O O O Ti O O Ti O O Ti O O Ti O O Y O O O O Ti Y Ti O O", "tags": "11100010111010010101100000010100011110001100100101010010101101101001010122221122211221111112112221212121112211112111221221111222221221212221112211111111111111111111111", "positions_angstrom": [[0.913, 7.246, 12.191], [9.004, 5.144, 9.895], [5.038, 10.473, 10.361], [1.648, 9.165, 5.662], [3.771, 7.743, 5.284], [7.476, 1.032, 5.925], [10.467, 2.337, 12.83], [8.667, 5.42, 8.339], [7.832, 5.384, 10.98], [3.477, 3.993, 15.354], [7.483, 6.978, 10.874], [5.131, 8.196, 6.071], [1.01, 2.661, 14.049], [7.151, 5.95, 8.219], [3.136, 3.356, 7.228], [2.905, 4.577, 11.782], [9.757, 3.975, 6.316], [10.438, 6.951, 13.427], [4.71, 3.02, 7.2], [6.591, 4.425, 10.453], [1.775, 4.271, 9.436], [0.182, 9.459, 6.278], [2.316, 7.725, 5.981], [6.136, 0.165, 7.948], [9.752, 8.157, 5.941], [8.655, 4.036, 7.505], [6.038, 0.501, 6.388], [1.567, 9.541, 14.267], [9.465, 2.635, 5.511], [1.497, 4.469, 11.031], [4.958, 1.707, 6.262], [1.26, 6.576, 5.562], [10.224, 6.617, 6.126], [5.069, 9.967, 11.896], [5.124, 2.717, 11.473], [5.984, 2.922, 10.121], [7.923, 2.193, 17.642], [5.891, 5.716, 7.23], [1.317, 1.88, 8.529], [0.708, 3.971, 7.033], [6.41, 0.208, 9.496], [5.248, 2.065, 12.943], [0.189, 0.71, 8.688], [9.818, 6.382, 7.698], [8.717, 9.266, 11.926], [0.458, 9.828, 7.854], [9.933, 0.17, 5.563], [7.018, 1.66, 9.986], [9.016, 1.282, 6.279], [0.499, 3.279, 11.581], [6.062, 6.858, 6.056], [10.26, 0.266, 10.158], [9.345, 1.273, 7.899], [4.539, 5.926, 8.121], [3.713, 7.443, 9.988], [2.402, 7.455, 7.591], [0.66, 8.712, 11.542], [9.585, 5.311, 5.388], [10.155, 9.994, 11.569], [3.739, 1.926, 13.488], [4.741, 8.423, 7.642], [3.584, 9.677, 12.424], [2.835, 8.852, 13.6], [5.104, 2.772, 8.744], [7.453, 8.559, 11.179], [5.697, 9.625, 5.565], [1.774, 3.389, 8.098], [0.863, 5.997, 11.183], [5.662, 4.224, 6.63], [4.484, 5.148, 17.833], [3.788, 7.325, 8.398], [7.356, 9.436, 9.824], [4.517, 4.496, 22.977], [8.017, 9.748, 22.995], [6.267, 1.831, 21.88], [8.017, 0.716, 21.603], [4.571, 2.143, 17.827], [9.791, 9.876, 19.451], [6.269, 8.454, 23.364], [4.518, 3.243, 21.392], [8.021, 8.498, 21.41], [8.225, 4.913, 17.808], [6.212, 9.893, 19.546], [6.265, 5.643, 23.41], [6.264, 0.397, 23.416], [9.61, 9.11, 15.645], [6.337, 2.076, 19.748], [2.711, 6.122, 18.145], [4.469, 8.73, 19.273], [6.427, 5.869, 17.744], [8.357, 7.497, 17.599], [4.517, 0.715, 21.595], [9.885, 6.054, 18.142], [1.062, 3.525, 19.324], [4.517, 9.75, 22.992], [1.017, 0.717, 21.596], [1.017, 4.497, 22.982], [8.061, 3.509, 19.302], [4.519, 8.495, 21.408], [6.271, 0.853, 18.145], [8.016, 4.496, 22.98], [9.738, 7.34, 19.755], [2.767, 0.4, 23.413], [6.147, 7.507, 16.516], [8.224, 5.157, 12.513], [6.106, 2.922, 14.042], [2.769, 7.086, 21.889], [9.764, 3.204, 23.356], [9.842, 4.642, 19.628], [1.001, 2.067, 17.977], [4.524, 3.58, 19.28], [0.996, 8.781, 19.243], [9.77, 8.456, 23.366], [8.003, 8.712, 19.268], [6.319, 4.581, 19.427], [4.612, 10.135, 17.579], [8.018, 5.971, 21.597], [9.766, 1.834, 21.884], [6.246, 7.353, 19.489], [9.769, 7.087, 21.89], [2.769, 5.644, 23.41], [2.787, 7.356, 19.785], [9.648, 2.096, 19.714], [2.771, 4.666, 19.598], [2.726, 9.914, 19.341], [2.768, 3.204, 23.348], [1.012, 3.244, 21.398], [9.768, 0.399, 23.417], [2.767, 1.833, 21.878], [8.017, 3.244, 21.395], [2.824, 2.148, 19.726], [9.767, 5.644, 23.41], [1.019, 5.969, 21.596], [1.006, 7.388, 17.822], [1.018, 8.494, 21.408], [9.699, 0.903, 18.026], [1.017, 9.751, 22.991], [6.268, 7.086, 21.888], [6.266, 3.202, 23.349], [2.771, 0.971, 17.965], [1.063, 4.894, 17.734], [7.964, 10.129, 17.754], [4.518, 5.969, 21.592], [2.767, 8.456, 23.362], [10.539, 0.691, 12.596], [8.929, 6.095, 13.944], [9.276, 4.975, 15.253], [5.19, 5.698, 13.557], [5.178, 4.458, 14.764], [3.891, 7.766, 17.56], [6.026, 8.647, 11.999], [2.632, 2.487, 14.778], [6.437, 9.786, 15.649], [0.91, 10.089, 17.454], [7.822, 8.555, 15.934], [8.995, 2.627, 13.355], [5.838, 0.571, 12.805], [4.17, 6.232, 11.702], [2.517, 1.101, 15.955], [7.855, 7.449, 14.529], [6.448, 4.705, 16.018], [3.934, 8.473, 14.714], [0.444, 10.263, 15.6], [8.29, 3.04, 15.28], [4.929, 8.803, 16.171], [2.45, 7.411, 12.838], [9.842, 1.219, 15.95]]}, "run_times": ["melt and quench of 2 cells with the learned potential PET-MAD, 64 runs (167 atoms): 3,027 to 7,310 s each on 4 vCPUs (AMD EPYC, Intel Xeon).", "r²SCAN relaxation, 128 runs (167 atoms): 113 to 884 s each on 16 vCPUs (AMD EPYC, Intel Xeon).", "HSE06 single point, 4 runs (167 atoms): 478 to 940 s each on 16 vCPUs (AMD EPYC, Intel Xeon)."]}